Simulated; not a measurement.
{"material": "amorphous La₄₃Al₂₃Hf₂₀Nb₁₄ oxide", "family": "amorphous high-κ oxides", "design": {"base": "La", "second": "Al", "second_percent": 23, "third": "Hf", "third_percent": 20, "fourth": "Nb", "fourth_percent": 14, "nitrogen": 0}, "nominal_atomic_percent": {"Al": 8.39, "Hf": 7.3, "La": 15.69, "Nb": 5.11, "O": 63.5}, "method": "One cell of this glass, which learned potentials quenched from the melt and DFT then relaxed. One cell's values scatter about the glass's. Springs kept the hot anions from pairing. So fast a quench leaves more disorder than a real glass has, and the composition may really crystallise or unmix. VASP then calculated the cells in r²SCAN+rVV10 at one k-point, without spin. A cell counts as relaxed if no force is over 0.15 eV/Å. A learned potential proposes how the ions follow a strain or a field, and directions in which it slides are pinned. That can leave one cell's modulus a fifth too high. The moduli are Voigt's averages, an upper bound. Neighbours are counted within 1.32 times the cation's usual distance to its three nearest anions, and their means are over the cations. The mean bond length averages each kind of bond's median. The formation energy is from the elements' crystals and molecules, whose runs had their own cutoff and k-meshes, with no correction. The electrons' responses are plain r²SCAN's. The spectrum is of independent electrons on a finer mesh, with the empty bands raised by HSE06's shift. Tauc's line is fitted where α is 30,000 to 200,000 per cm, and no gap is given where it ends well below the cells' lowest transitions. The index is at 633 nm, from ε∞ in a finite field, with that spectrum's dispersion.", "check_against_measurements": {"summary": "Against measurements on dense films and bulk glasses of oxides and oxynitrides, this method's mean error, and its root-mean-square error in a change, were: density 1% low and 5% (45 cases); Young's modulus 18% low and 21% (29 cases); index 1% high and 3% (34 cases); dielectric constant κ 3% low and 37% (76 cases); Tauc gap 13% low and 23% (31 cases, and 1 with no value). Over amorphous materials of all sorts, they were 1% high and 2% for 50 bond lengths, and 1% high and 13% for 53 coordination numbers. No formation energy or thermal conductivity was compared.", "properties": {"density": {"bar": "met", "least_change_taken_as_resolved": "12%"}, "Young's modulus": {"bar": "missed, with an error in a change of 21% (23% among films), against a bar of 11% and 64% for predicting no change", "least_change_taken_as_resolved": "26%"}, "refractive index": {"bar": "missed, with an error in a change of 4.1% among films, against a bar of 3.5% and 19% for predicting no change", "least_change_taken_as_resolved": "7%"}, "dielectric constant κ": {"bar": "missed, with an error in a change of 37% (45% among films), against a bar of 15% and 90% for predicting no change", "least_change_taken_as_resolved": "57%"}, "Tauc gap": {"bar": "missed, with an error in a change of 23%, against a bar of 9% and 39% for predicting no change", "least_change_taken_as_resolved": "26%"}, "mean bond length": {"bar": "missed, with an error in a change of 2.7% among films, against a bar of 2% and 22% for predicting no change", "least_change_taken_as_resolved": "4%"}, "mean coordination number": {"bar": "missed, with an error in a change of 13% (15% among films), against a bar of 10% and 69% for predicting no change", "least_change_taken_as_resolved": "17%"}}}, "known_limit": "In the comparison with measurements, five of nine films with much La or Zr had a calculated κ of 1.6 to 1.8 times the measured one, though two of LaLuO₃ had a third too little. So a rise in κ that comes from adding either may not be real.", "atoms_in_the_cell": {"Al": 8, "Hf": 7, "La": 16, "Nb": 6, "O": 65}, "density_g_per_cm3": 5.903, "youngs_modulus_gpa": 79.689, "mean_coordination": 6.0, "mean_bond_length_angstrom": 2.221, "formation_energy_ev_per_atom": -3.499, "bulk_modulus_gpa": 59.14, "shear_modulus_gpa": 31.24, "failures": [], "structure_from_the_learned_potential": {"cubic_cell_side_angstrom": 11.433, "positions_angstrom": {"Al": [[8.881, 8.693, 2.652], [10.327, 10.938, 1.198], [9.576, 10.029, 9.611], [4.905, 3.419, 5.233], [2.99, 7.617, 1.348], [4.287, 8.084, 10.107], [7.741, 3.218, 4.05], [9.63, 2.237, 1.991]], "Hf": [[0.232, 0.944, 7.857], [2.811, 0.222, 6.068], [6.69, 7.612, 1.082], [6.183, 0.671, 5.617], [6.011, 5.392, 10.158], [1.076, 1.667, 0.288], [10.865, 2.645, 5.339]], "La": [[0.985, 10.152, 3.487], [6.666, 0.216, 2.246], [4.374, 8.871, 4.071], [10.791, 6.601, 5.138], [1.358, 8.628, 7.217], [4.977, 5.057, 2.48], [7.918, 3.881, 7.509], [4.136, 2.494, 8.005], [0.614, 4.436, 2.177], [10.798, 3.852, 9.826], [6.046, 9.821, 8.137], [9.39, 10.125, 6.003], [2.543, 10.4, 10.143], [4.692, 2.365, 11.344], [7.124, 6.902, 5.217], [4.314, 6.528, 7.294]], "Nb": [[3.43, 1.607, 3.099], [8.837, 5.504, 1.672], [2.461, 5.297, 4.923], [7.398, 1.188, 9.835], [2.561, 5.153, 10.619], [9.099, 7.077, 8.187]], "O": [[8.812, 8.225, 4.339], [1.993, 6.458, 6.357], [1.211, 5.722, 9.587], [6.9, 1.424, 0.163], [4.09, 6.366, 4.523], [7.271, 1.531, 4.099], [8.715, 2.345, 9.218], [10.759, 2.55, 3.302], [11.384, 8.882, 5.318], [10.255, 9.72, 2.482], [0.453, 1.504, 9.761], [8.869, 7.435, 1.4], [8.339, 3.512, 2.361], [5.441, 8.243, 6.157], [9.161, 8.313, 9.584], [2.185, 2.428, 1.928], [1.334, 3.783, 11.378], [2.028, 0.776, 4.25], [5.937, 10.632, 4.292], [4.624, 11.406, 6.883], [10.794, 7.316, 7.527], [10.633, 2.514, 0.586], [0.792, 4.143, 5.104], [3.489, 3.846, 3.948], [2.439, 8.658, 2.617], [9.08, 5.364, 9.059], [8.973, 3.32, 5.308], [5.041, 2.441, 2.266], [3.503, 8.423, 8.45], [9.056, 0.603, 1.794], [0.572, 0.089, 1.422], [10.458, 10.599, 8.151], [7.976, 10.841, 9.624], [4.311, 1.674, 4.968], [3.983, 0.014, 2.413], [6.316, 4.229, 4.444], [8.814, 5.921, 6.387], [7.296, 9.318, 2.006], [7.49, 11.259, 6.796], [4.095, 6.227, 9.728], [2.88, 8.286, 11.183], [4.718, 9.892, 10.102], [10.955, 0.663, 5.825], [2.866, 0.997, 10.985], [9.969, 5.586, 3.172], [2.615, 9.752, 5.376], [1.424, 6.151, 3.65], [10.181, 5.072, 0.552], [8.052, 8.389, 7.15], [6.443, 5.847, 8.158], [10.42, 10.417, 11.021], [2.462, 5.93, 1.074], [5.728, 0.954, 9.095], [3.914, 4.302, 6.431], [6.207, 3.482, 9.591], [6.974, 6.387, 2.793], [4.716, 4.641, 0.21], [4.765, 7.529, 1.771], [10.805, 2.801, 7.458], [6.05, 2.625, 6.514], [3.26, 3.652, 9.672], [7.272, 5.634, 0.341], [1.777, 10.862, 7.796], [1.994, 1.783, 7.052], [5.991, 7.61, 10.609]]}}, "structure_relaxed_by_dft": {"cubic_cell_side_angstrom": 11.413, "positions_angstrom": {"Al": [[8.855, 8.685, 2.638], [10.324, 10.92, 1.195], [9.53, 10.04, 9.599], [4.894, 3.412, 5.229], [2.991, 7.583, 1.351], [4.265, 8.044, 10.082], [7.735, 3.214, 4.041], [9.607, 2.237, 1.974]], "Hf": [[0.198, 0.944, 7.839], [2.805, 0.223, 6.056], [6.69, 7.606, 1.037], [6.176, 0.676, 5.629], [6.011, 5.344, 10.131], [1.069, 1.678, 0.263], [10.865, 2.634, 5.316]], "La": [[0.99, 10.135, 3.48], [6.656, 0.229, 2.265], [4.388, 8.851, 4.047], [10.795, 6.572, 5.161], [1.362, 8.626, 7.204], [5.0, 5.04, 2.463], [7.944, 3.853, 7.478], [4.092, 2.472, 8.004], [0.605, 4.422, 2.191], [10.771, 3.85, 9.814], [6.026, 9.824, 8.159], [9.377, 10.096, 5.993], [2.5, 10.356, 10.156], [4.673, 2.343, 11.356], [7.13, 6.884, 5.217], [4.314, 6.509, 7.267]], "Nb": [[3.421, 1.625, 3.096], [8.816, 5.504, 1.679], [2.473, 5.293, 4.906], [7.357, 1.25, 9.824], [2.547, 5.168, 10.608], [9.081, 7.077, 8.203]], "O": [[8.791, 8.225, 4.33], [1.973, 6.438, 6.349], [1.197, 5.733, 9.577], [6.891, 1.415, 0.186], [4.096, 6.36, 4.496], [7.273, 1.527, 4.113], [8.741, 2.339, 9.199], [10.747, 2.546, 3.28], [11.38, 8.86, 5.3], [10.245, 9.695, 2.47], [0.422, 1.526, 9.728], [8.851, 7.434, 1.378], [8.324, 3.507, 2.354], [5.442, 8.221, 6.142], [9.129, 8.317, 9.596], [2.199, 2.431, 1.89], [1.335, 3.776, 11.342], [2.018, 0.799, 4.24], [5.918, 10.625, 4.294], [4.613, 11.396, 6.882], [10.78, 7.336, 7.547], [10.612, 2.511, 0.576], [0.802, 4.127, 5.063], [3.489, 3.825, 3.926], [2.449, 8.66, 2.591], [9.03, 5.366, 9.076], [8.977, 3.329, 5.284], [5.066, 2.44, 2.287], [3.508, 8.403, 8.422], [9.053, 0.593, 1.815], [0.589, 0.094, 1.409], [10.423, 10.585, 8.138], [7.942, 10.864, 9.621], [4.299, 1.672, 4.968], [3.972, 0.036, 2.384], [6.316, 4.222, 4.453], [8.821, 5.914, 6.411], [7.272, 9.308, 2.001], [7.489, 11.253, 6.805], [4.097, 6.203, 9.699], [2.842, 8.196, 11.145], [4.67, 9.851, 10.131], [10.942, 0.64, 5.799], [2.841, 1.004, 10.892], [9.936, 5.59, 3.184], [2.627, 9.741, 5.355], [1.419, 6.15, 3.638], [10.162, 5.058, 0.556], [8.027, 8.378, 7.166], [6.401, 5.743, 8.104], [10.417, 10.417, 10.99], [2.484, 5.886, 1.105], [5.671, 0.94, 9.111], [3.876, 4.292, 6.405], [6.272, 3.406, 9.632], [6.973, 6.381, 2.776], [4.72, 4.624, 0.198], [4.767, 7.509, 1.736], [10.772, 2.811, 7.415], [6.028, 2.622, 6.516], [3.271, 3.67, 9.659], [7.246, 5.627, 0.338], [1.763, 10.855, 7.795], [1.976, 1.783, 7.037], [5.989, 7.586, 10.532]]}}, "run_times": ["melt and quench on the learned potential PET-MAD-S 1.6 (with VASP's single points, to correct its pressure), 6 runs (96 to 102 atoms): 5,135 to 5,630 s each on 4 vCPUs (AMD EPYC, Intel Xeon).", "r²SCAN+rVV10 relaxation in VASP, 6 runs (96 to 102 atoms): 854 to 2,909 s each on 16 vCPUs (AMD EPYC).", "r²SCAN response to a field in VASP, 4 runs (96 to 101 atoms): 1,634 to 3,398 s each on 16 vCPUs (AMD EPYC, Intel Xeon).", "r²SCAN+rVV10 force constants in VASP, 4 runs (96 to 101 atoms): 592 to 1,307 s each on 16 vCPUs (AMD EPYC).", "r²SCAN+rVV10 elastic constants in VASP, 6 runs (96 to 102 atoms): 1,506 to 3,143 s each on 16 vCPUs (AMD EPYC, Intel Xeon).", "HSE06 levels in VASP, 4 runs (96 to 101 atoms): 331 to 620 s each on 16 vCPUs (AMD EPYC).", "r²SCAN optical spectrum in VASP, 4 runs (96 to 101 atoms): 1,003 to 1,215 s each on 16 vCPUs (AMD EPYC)."]}